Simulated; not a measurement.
{"material": "amorphous SiO₂/largely crystalline HfO₂ with an oxide layer of 50% Nb and 50% Zr", "family": "dipole layers between amorphous silica and largely crystalline hafnia", "design": {"dopant": "Nb", "codopant": "Zr", "share": 50}, "added_cations_1e14_per_cm2": {"Nb": 3.63, "Zr": 3.63}, "method": "Learned potentials made this structure. NEP89 quenched the two films, and PET-MAD relaxed them, and then, with every mass set to 25 u, melted the middle of the stack at 5000 K, held it at 3200 K for 4.5 ps, cooled it to 1400 K in 9 ps and then to 100 K, and relaxed it. r²SCAN at 500 eV (PAW, Γ point, dipole correction) then relaxed it for up to 12 steps, towards 0.12 eV/Å. Atoms tagged 0 stayed where the potentials put them, and those tagged 2 moved as one body. The undoped stacks' and crystalline oxides' values were calculated beforehand in the DFT code, with the same PAW files. A threshold shift is the vacuum step of a blank, which is the same stack with a layer of HfO₂, less this stack's.", "check_against_measurements": "This method missed its check: for six elements, differences between mean shifts were 0.32 V off, where 0.25 was allowed and predicting no change gives 0.44. That supports a large change's direction, and not its size. The other quantities are unchecked. No measured shift was compared for Nb. No measured shift was compared for Zr.", "limits": "There is no silicon channel, gate metal or fixed charge, and the layer was put at the interface by hand. The potentials have no explicit long-range electrostatics. PET-MAD's energies favour large dipoles more than r²SCAN's do, so it probably exaggerates differences between layers. The slab's free faces can set its gap. The melt's height is fixed by an assumed volume for each oxide, which the added thickness mostly repeats.", "note": "This is one small glass. Its step scatters from glass to glass by 0.6 to 1.2 V, depending on the layer, so only the mean of many is a prediction. A state's shares are as the DFT code divides it among the atoms, and another division would give other shares.", "zero_of_the_shifts": "The blank only adds HfO₂ to HfO₂, which should shift nothing, yet its vacuum step lies 0.26 ± 0.05 V from that of the stack with no layer, for an unknown cause. So the zero of these shifts is unsure by about that much, and those from the blank were mostly more negative than the measured ones. This layer's mean shift is negative from the blank and positive from the stack with no layer, so the calculation doesn't show which way it moves a threshold.", "threshold_shift_of_all_cells_V": {"mean": -0.132, "standard_error": 0.067, "cells": 126, "mean_from_the_stack_with_no_layer": 0.133}, "r2SCAN": {"vacuum_step_hafnia_less_silica_eV": -2.092, "slab_gap_eV": 2.432, "highest_filled_state_shares": {"O": 0.96, "Si": 0.04, "Hf": 0.0, "Zr": 0.0, "Nb": 0.0}, "lowest_empty_state_shares": {"O": 0.32, "Si": 0.0, "Hf": 0.05, "Zr": 0.06, "Nb": 0.57}, "threshold_shift_V": 0.415, "largest_force_left_eV_per_angstrom": 0.096, "dopants": {"Nb": {"effective_coordination_number": 4.9, "oxygen_bond_angstrom": 1.938, "share_of_its_oxygens_on_Si": 0.45, "share_of_its_oxygens_on_Hf": 0.41}, "Zr": {"effective_coordination_number": 4.93, "oxygen_bond_angstrom": 2.062, "share_of_its_oxygens_on_Si": 0.58, "share_of_its_oxygens_on_Hf": 0.26}}, "Si_O_Si_bridges": 38, "oxygens_on_one_Si": 21, "O_O_bonds": 0}, "structure_from_the_learned_potentials": {"cell_angstrom": [10.5, 10.5, 30.0], "elements": "O O O O Si O O Si Si Si O O Si O O O O Si Si O O O O O Si Si O Si O O O O O Si Si Si O Si Si Si Si O O O O O O Si O O O O O O O O O O Si Si Si O O Si O O Si O O O Si O O O Hf O O Hf O O O Hf O O Hf O Hf Hf O O O O Hf Hf Hf O O O Hf Hf O O O O O O O Hf Hf Hf Hf O O Hf Hf O O O O Hf O O Hf Hf O Hf O Hf O O O Hf O O O O O O Hf O O O O O O O Zr Zr O O Zr O O O O O Nb Nb Nb O O O Nb Zr O O O O O O", "tags": "01001011111001110110111010011010100000000111001001101010000100000110111021211212122221222112111221122222221111111222111112112112121212122222121111111111111111111111111111", "positions_angstrom": [[6.782, 2.084, 7.731], [9.503, 0.142, 13.238], [2.41, 1.189, 8.528], [6.141, 0.869, 5.491], [4.37, 5.652, 17.793], [6.708, 7.78, 6.76], [8.165, 4.178, 18.323], [8.842, 10.146, 11.807], [9.638, 6.436, 9.328], [8.69, 3.667, 16.863], [8.779, 6.092, 10.716], [4.824, 8.987, 5.612], [7.979, 6.825, 7.178], [4.081, 2.281, 12.427], [4.679, 6.212, 10.101], [0.313, 7.136, 10.246], [10.348, 5.186, 8.413], [2.478, 0.367, 9.954], [4.426, 6.63, 11.654], [9.706, 1.882, 8.134], [1.531, 1.101, 11.001], [5.7, 7.24, 12.457], [3.416, 7.924, 11.863], [5.014, 4.557, 7.928], [3.546, 9.496, 12.241], [10.426, 5.354, 6.798], [1.465, 5.712, 6.346], [9.825, 7.091, 11.575], [2.135, 9.343, 9.541], [2.702, 5.34, 8.624], [6.751, 2.225, 12.719], [10.083, 3.88, 6.241], [0.013, 6.431, 12.886], [9.359, 0.531, 8.968], [7.016, 2.098, 6.118], [4.957, 0.007, 6.219], [5.346, 5.989, 5.67], [6.513, 0.741, 8.588], [1.21, 9.049, 8.252], [5.143, 7.518, 6.279], [9.977, 2.309, 6.587], [7.438, 1.552, 18.951], [7.225, 10.147, 11.937], [8.215, 7.199, 13.406], [9.336, 6.486, 6.302], [7.905, 10.429, 8.607], [3.822, 10.455, 10.916], [2.366, 6.455, 7.497], [0.948, 1.643, 6.252], [7.436, 3.705, 15.856], [6.058, 1.251, 10.055], [7.331, 5.355, 7.367], [0.717, 6.88, 16.067], [8.602, 1.874, 5.778], [3.978, 3.674, 10.264], [1.222, 7.476, 8.042], [6.362, 3.542, 5.718], [3.753, 7.246, 7.142], [2.174, 0.802, 6.932], [6.038, 4.49, 15.724], [5.979, 4.816, 6.648], [10.334, 9.829, 8.527], [5.356, 10.391, 7.817], [4.13, 4.898, 9.245], [1.809, 9.721, 6.904], [5.746, 5.521, 16.943], [3.57, 3.741, 11.85], [3.577, 0.885, 6.112], [9.325, 0.648, 10.604], [2.008, 3.625, 12.198], [9.467, 10.02, 14.725], [8.545, 7.534, 8.497], [7.607, 5.63, 22.682], [9.242, 4.3, 20.666], [2.355, 6.749, 22.979], [4.473, 6.746, 18.929], [9.447, 9.352, 17.51], [9.357, 1.498, 22.98], [0.337, 2.422, 14.079], [7.605, 8.156, 22.49], [7.916, 7.157, 18.627], [4.105, 4.165, 24.079], [4.097, 2.909, 22.496], [5.856, 8.122, 24.442], [2.355, 1.5, 22.98], [9.366, 6.986, 20.818], [5.857, 6.748, 22.974], [4.105, 9.414, 24.077], [2.358, 5.315, 24.509], [1.189, 9.42, 18.756], [0.397, 4.438, 18.755], [0.602, 8.156, 22.493], [7.514, 8.28, 20.318], [2.338, 0.566, 19.104], [4.144, 3.291, 20.366], [5.859, 5.314, 24.502], [0.604, 2.906, 22.498], [2.054, 3.61, 16.455], [5.683, 0.382, 19.338], [5.856, 1.498, 22.979], [9.356, 2.87, 24.45], [2.353, 8.122, 24.448], [5.856, 0.062, 24.505], [2.357, 0.064, 24.506], [4.105, 0.383, 22.686], [7.605, 2.906, 22.494], [5.894, 4.213, 20.33], [9.257, 5.706, 19.187], [7.534, 3.107, 20.367], [0.599, 3.172, 20.405], [4.294, 8.039, 20.387], [0.349, 6.989, 18.553], [2.208, 1.24, 17.233], [0.605, 9.411, 24.077], [7.606, 9.41, 24.075], [9.356, 0.061, 24.507], [4.036, 4.078, 18.239], [3.882, 9.732, 19.286], [6.003, 7.016, 20.918], [9.228, 0.596, 18.998], [6.946, 9.518, 18.498], [7.606, 0.381, 22.688], [1.314, 5.334, 17.225], [7.558, 8.537, 16.831], [9.355, 8.119, 24.445], [0.515, 8.167, 20.268], [2.36, 4.137, 20.531], [7.607, 4.164, 24.075], [5.771, 1.728, 20.867], [9.355, 5.313, 24.504], [4.131, 1.784, 18.814], [0.606, 4.162, 24.082], [2.347, 1.582, 20.832], [5.855, 2.873, 24.447], [5.907, 9.51, 20.756], [0.606, 0.379, 22.687], [0.608, 5.628, 22.688], [2.354, 2.873, 24.452], [9.358, 6.747, 22.975], [4.097, 8.158, 22.492], [9.257, 1.723, 20.805], [4.105, 5.632, 22.687], [4.73, 0.836, 16.459], [2.335, 7.456, 20.777], [6.083, 5.366, 14.375], [0.19, 0.128, 15.68], [0.672, 2.136, 15.934], [3.647, 10.33, 15.067], [9.364, 2.196, 16.974], [5.896, 8.327, 15.495], [1.807, 1.783, 12.877], [4.016, 5.23, 12.381], [3.088, 6.089, 16.928], [10.12, 8.508, 14.907], [9.301, 9.507, 20.241], [2.374, 10.069, 13.218], [0.648, 8.726, 16.76], [3.74, 2.466, 16.87], [5.836, 1.018, 11.943], [4.816, 3.44, 15.657], [9.391, 8.654, 11.636], [2.763, 1.589, 14.881], [6.544, 7.163, 14.133], [9.688, 6.458, 14.692], [2.374, 9.167, 16.169], [8.039, 6.837, 15.846], [4.803, 10.014, 13.234], [9.904, 4.629, 16.175], [0.48, 1.592, 19.038], [8.018, 9.928, 15.395]]}, "structure_after_r2SCAN": {"cell_angstrom": [10.5, 10.5, 30.0], "elements": "O O O O Si O O Si Si Si O O Si O O O O Si Si O O O O O Si Si O Si O O O O O Si Si Si O Si Si Si Si O O O O O O Si O O O O O O O O O O Si Si Si O O Si O O Si O O O Si O O O Hf O O Hf O O O Hf O O Hf O Hf Hf O O O O Hf Hf Hf O O O Hf Hf O O O O O O O Hf Hf Hf Hf O O Hf Hf O O O O Hf O O Hf Hf O Hf O Hf O O O Hf O O O O O O Hf O O O O O O O Zr Zr O O Zr O O O O O Nb Nb Nb O O O Nb Zr O O O O O O", "tags": "01001011111001110110111010011010100000000111001001101010000100000110111021211212122221222112111221122222221111111222111112112112121212122222121111111111111111111111111111", "positions_angstrom": [[6.782, 2.084, 7.731], [9.763, 0.095, 13.173], [2.41, 1.189, 8.528], [6.141, 0.869, 5.491], [4.596, 5.415, 17.579], [6.708, 7.78, 6.76], [8.239, 3.919, 18.118], [8.953, 10.15, 11.793], [9.619, 6.423, 9.324], [8.84, 3.438, 16.672], [8.741, 5.999, 10.667], [4.824, 8.987, 5.612], [7.979, 6.825, 7.178], [4.217, 2.302, 12.41], [4.736, 6.202, 10.06], [0.225, 7.163, 10.255], [10.348, 5.186, 8.413], [2.514, 0.369, 9.953], [4.557, 6.622, 11.609], [9.706, 1.882, 8.134], [1.636, 1.122, 11.055], [5.906, 7.186, 12.337], [3.597, 7.927, 11.857], [5.014, 4.557, 7.928], [3.701, 9.508, 12.188], [10.426, 5.354, 6.798], [1.465, 5.712, 6.346], [9.711, 7.009, 11.602], [2.13, 9.356, 9.548], [2.702, 5.34, 8.624], [6.899, 2.393, 12.62], [10.083, 3.88, 6.241], [0.23, 6.282, 12.706], [9.359, 0.531, 8.968], [7.016, 2.098, 6.118], [4.957, 0.007, 6.219], [5.346, 5.989, 5.67], [6.513, 0.741, 8.588], [1.21, 9.049, 8.252], [5.143, 7.518, 6.279], [9.977, 2.309, 6.587], [7.567, 1.336, 18.753], [7.359, 10.265, 12.028], [8.488, 6.859, 13.121], [9.336, 6.486, 6.302], [7.905, 10.429, 8.607], [3.891, 10.453, 10.86], [2.366, 6.455, 7.497], [0.948, 1.643, 6.252], [7.657, 3.563, 15.592], [6.103, 1.271, 10.057], [7.331, 5.355, 7.367], [0.907, 6.656, 15.991], [8.602, 1.874, 5.778], [3.95, 3.689, 10.276], [1.222, 7.476, 8.042], [6.362, 3.542, 5.718], [3.753, 7.246, 7.142], [2.174, 0.802, 6.932], [6.246, 4.322, 15.484], [5.979, 4.816, 6.648], [10.334, 9.829, 8.527], [5.356, 10.391, 7.817], [4.13, 4.898, 9.245], [1.809, 9.721, 6.904], [5.943, 5.386, 16.673], [3.651, 3.761, 11.878], [3.577, 0.885, 6.112], [9.401, 0.652, 10.592], [2.128, 3.614, 12.357], [9.741, 9.79, 14.558], [8.545, 7.534, 8.497], [7.755, 5.334, 22.477], [9.379, 3.977, 20.52], [2.503, 6.453, 22.774], [4.698, 6.561, 18.666], [9.731, 8.99, 17.32], [9.505, 1.202, 22.775], [0.62, 2.238, 14.265], [7.752, 7.86, 22.285], [8.101, 6.888, 18.428], [4.253, 3.87, 23.874], [4.245, 2.613, 22.29], [6.003, 7.826, 24.236], [2.502, 1.204, 22.775], [9.482, 6.686, 20.644], [6.005, 6.452, 22.768], [4.252, 9.119, 23.872], [2.506, 5.019, 24.303], [1.469, 8.971, 18.52], [0.418, 3.949, 18.53], [0.75, 7.86, 22.287], [7.703, 7.998, 20.123], [2.502, 0.209, 18.892], [4.334, 3.035, 20.178], [6.006, 5.018, 24.297], [0.751, 2.61, 22.292], [2.263, 3.257, 16.606], [5.848, 0.134, 19.068], [6.004, 1.202, 22.773], [9.504, 2.574, 24.245], [2.501, 7.826, 24.243], [6.003, -0.234, 24.3], [2.504, -0.232, 24.301], [4.253, 0.087, 22.481], [7.753, 2.61, 22.289], [6.077, 3.967, 20.225], [9.378, 5.354, 19.05], [7.674, 2.829, 20.184], [0.744, 2.763, 20.162], [4.47, 7.773, 20.178], [0.564, 6.452, 18.566], [2.53, 0.787, 17.007], [0.753, 9.115, 23.872], [7.754, 9.114, 23.87], [9.504, -0.235, 24.302], [4.433, 3.831, 18.067], [4.08, 9.454, 19.064], [6.162, 6.747, 20.716], [9.29, 0.25, 18.765], [7.325, 9.376, 18.312], [7.754, 0.085, 22.483], [1.428, 5.059, 17.172], [7.824, 8.251, 16.667], [9.502, 7.823, 24.24], [0.684, 7.811, 20.07], [2.496, 3.787, 20.218], [7.755, 3.868, 23.87], [5.904, 1.439, 20.651], [9.502, 5.017, 24.299], [4.223, 1.541, 18.695], [0.754, 3.867, 23.876], [2.358, 1.222, 20.626], [6.002, 2.578, 24.241], [6.094, 9.236, 20.471], [0.754, 0.084, 22.482], [0.755, 5.332, 22.483], [2.502, 2.577, 24.247], [9.505, 6.451, 22.77], [4.245, 7.862, 22.287], [9.447, 1.397, 20.552], [4.252, 5.336, 22.482], [5.082, 0.606, 16.481], [2.521, 7.156, 20.597], [6.254, 5.201, 14.133], [0.461, -0.16, 15.565], [0.863, 1.817, 16.102], [3.959, 10.181, 15.029], [9.422, 1.93, 16.783], [6.157, 8.107, 15.336], [2.016, 1.722, 12.933], [4.125, 5.252, 12.376], [3.227, 5.732, 16.799], [10.412, 8.279, 14.64], [9.516, 9.19, 20.03], [2.554, 10.031, 13.216], [0.961, 8.52, 16.488], [4.006, 2.256, 16.731], [5.981, 1.134, 11.944], [5.058, 3.232, 15.504], [9.352, 8.616, 11.659], [3.196, 1.493, 14.847], [6.809, 6.973, 13.955], [9.989, 6.207, 14.485], [2.7, 8.846, 15.927], [8.287, 6.632, 15.558], [4.981, 10.01, 13.162], [10.091, 4.42, 16.093], [0.616, 1.18, 18.648], [8.303, 9.647, 15.238]]}, "run_times": ["melt and quench of 2 cells with the learned potential PET-MAD, 64 runs (170 atoms): 2,002 to 7,638 s each on 4 vCPUs (AMD EPYC, Intel Xeon).", "r²SCAN relaxation, 128 runs (170 atoms): 120 to 1,322 s each on 16 vCPUs (AMD EPYC, Intel Xeon).", "HSE06 single point, 4 runs (170 atoms): 693 to 792 s each on 16 vCPUs (AMD EPYC)."]}